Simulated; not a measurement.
{"series": "Ions by the loss of L from Fe(CO)4L (L neutral), in the gas", "what_changes": "the ligand L", "about": "These values are gathered from the members' own records, and the series may have further members that aren't given here. A pair of members is compared in the methods that have both. The methods disagree on it if two put it in opposite orders, each by more than any stated margin, and it's otherwise too close to tell if one is within that margin. Signs are counted likewise. A percentage is null where the mean size is within the margin. Agreement between methods doesn't show that they're right.", "quantities": [{"quantity": "the threshold at 0 K of dissociative ionisation, in eV", "methods_and_checks": ["A threshold is the least energy that an electron has to bring for the parts at rest, with no barrier or resonance calculated, and a negative one means that the step gives out energy. Single points in PySCF, in a triple-zeta basis with diffuse functions (quadruple zeta for CCSD(T)), on ωB97X-D3(BJ) structures, with a shared spin–orbit shift and, unless the value is vertical, zero-point energy. A member may never have been made. Each ion has the lowest form that any start reached. Other isomers weren't searched for, and may lie lower. The check that follows covers only the members that are marked as within it. On 16 measured thresholds of dissociative ionisation (of halomethanes, three hydrides and three carbonyls), ωB97M-V is off by a mean of 0.25 eV (2.1%), which passes the limit of 3% that was set beforehand, as do its trends."], "members": [{"member": "e⁻ + Fe(C2H4)(CO)4 → Fe(CO)4⁺ + C2H4 + 2 e⁻ (L = C2H4, ethylene)", "note": "The methods disagree on the spin of Fe(CO)4⁺: the quartet is lower in ωB97M-V, by up to 0.05 eV. The relaxed Fe(CO)4⁺ is taken as the doublet in every method. ωB97M-V lies 0.37 eV outside the other functionals' range for this value, so the main value is unsure. In smaller compounds of transition metals where it did so, CCSD(T) usually lay towards the others. Its own record has more doubts.", "ωB97M-V": 8.07, "PBE0-D3(BJ)": 8.44, "r²SCAN-D4": 9.12, "B2GP-PLYP-D3(BJ)": 10.15}, {"member": "e⁻ + Fe(C2Me2)(CO)4 → Fe(CO)4⁺ + MeC≡CMe + 2 e⁻ (L = C2Me2, 2-butyne)", "note": "The methods disagree on the spin of Fe(CO)4⁺: the quartet is lower in ωB97M-V, by up to 0.05 eV. The relaxed Fe(CO)4⁺ is taken as the doublet in every method. ωB97M-V lies 0.39 eV outside the other functionals' range for this value, so the main value is unsure. In smaller compounds of transition metals where it did so, CCSD(T) usually lay towards the others. Its own record has more doubts.", "ωB97M-V": 7.95, "PBE0-D3(BJ)": 8.33, "r²SCAN-D4": 9.02, "B2GP-PLYP-D3(BJ)": 10.02}, {"member": "e⁻ + Fe(CO)5 → Fe(CO)4⁺ + CO + 2 e⁻ (L = CO, carbonyl)", "note": "It's within the check. ωB97M-V's threshold for Fe(CO)4⁺ + CO is 0.86 eV (10%) below the measured value that our check had for this molecule. CCSD(T) is within 0.42 eV of it. The methods disagree on the spin of Fe(CO)4⁺: the quartet is lower in ωB97M-V, by up to 0.05 eV. The relaxed Fe(CO)4⁺ is taken as the doublet in every method. Its own record has more doubts.", "ωB97M-V": 8.29, "PBE0-D3(BJ)": 8.87, "r²SCAN-D4": 9.61, "B2GP-PLYP-D3(BJ)": 10.93, "CCSD(T)": 9.3}, {"member": "e⁻ + Fe(CO)4(N2) → Fe(CO)4⁺ + N2 + 2 e⁻ (L = N2, dinitrogen)", "note": "It's within the check. The methods disagree on the spin of Fe(CO)4⁺: the quartet is lower in ωB97M-V, by up to 0.05 eV. The relaxed Fe(CO)4⁺ is taken as the doublet in every method. ωB97M-V lies 0.45 eV outside the other functionals' range for this value, so the main value is unsure. In smaller compounds of transition metals where it did so, CCSD(T) usually lay towards the others. Its own record has more doubts.", "ωB97M-V": 7.32, "PBE0-D3(BJ)": 7.77, "r²SCAN-D4": 8.46, "B2GP-PLYP-D3(BJ)": 9.5}, {"member": "e⁻ + Fe(CO)4(CNMe) → Fe(CO)4⁺ + CNMe + 2 e⁻ (L = CNMe, methyl isocyanide)", "note": "It's within the check. The methods disagree on the spin of Fe(CO)4⁺: the quartet is lower in ωB97M-V, by up to 0.05 eV. The relaxed Fe(CO)4⁺ is taken as the doublet in every method. ωB97M-V lies 0.57 eV outside the other functionals' range for this value, so the main value is unsure. In smaller compounds of transition metals where it did so, CCSD(T) usually lay towards the others. Its own record has more doubts.", "ωB97M-V": 8.53, "PBE0-D3(BJ)": 9.09, "r²SCAN-D4": 9.81, "B2GP-PLYP-D3(BJ)": 11.14}, {"member": "e⁻ + Fe(CO)4(PF3) → Fe(CO)4⁺ + PF3 + 2 e⁻ (L = PF3, trifluorophosphine)", "note": "The methods disagree on the spin of Fe(CO)4⁺: the quartet is lower in ωB97M-V, by up to 0.05 eV. The relaxed Fe(CO)4⁺ is taken as the doublet in every method. ωB97M-V lies 0.48 eV outside the other functionals' range for this value, so the main value is unsure. In smaller compounds of transition metals where it did so, CCSD(T) usually lay towards the others. Its own record has more doubts.", "ωB97M-V": 8.36, "PBE0-D3(BJ)": 8.84, "r²SCAN-D4": 9.52, "B2GP-PLYP-D3(BJ)": 10.98}, {"member": "e⁻ + Fe(CO)4(PH3) → Fe(CO)4⁺ + PH3 + 2 e⁻ (L = PH3, phosphine)", "note": "The methods disagree on the spin of Fe(CO)4⁺: the quartet is lower in ωB97M-V, by up to 0.05 eV. The relaxed Fe(CO)4⁺ is taken as the doublet in every method. ωB97M-V lies 0.52 eV outside the other functionals' range for this value, so the main value is unsure. In smaller compounds of transition metals where it did so, CCSD(T) usually lay towards the others. Its own record has more doubts.", "ωB97M-V": 8.09, "PBE0-D3(BJ)": 8.61, "r²SCAN-D4": 9.28, "B2GP-PLYP-D3(BJ)": 10.78}, {"member": "e⁻ + Fe(CO)4(PMe3) → Fe(CO)4⁺ + PMe3 + 2 e⁻ (L = PMe3, trimethylphosphine)", "note": "The methods disagree on the spin of Fe(CO)4⁺: the quartet is lower in ωB97M-V, by up to 0.05 eV. The relaxed Fe(CO)4⁺ is taken as the doublet in every method. ωB97M-V lies 0.57 eV outside the other functionals' range for this value, so the main value is unsure. In smaller compounds of transition metals where it did so, CCSD(T) usually lay towards the others. Its own record has more doubts.", "ωB97M-V": 8.82, "PBE0-D3(BJ)": 9.38, "r²SCAN-D4": 10.1, "B2GP-PLYP-D3(BJ)": 11.7}, {"member": "e⁻ + Fe(CO)4(NH3) → Fe(CO)4⁺ + NH3 + 2 e⁻ (L = NH3, ammine)", "note": "The methods disagree on the spin of Fe(CO)4⁺: the quartet is lower in ωB97M-V, by up to 0.05 eV. The relaxed Fe(CO)4⁺ is taken as the doublet in every method. ωB97M-V lies 0.37 eV outside the other functionals' range for this value, so the main value is unsure. In smaller compounds of transition metals where it did so, CCSD(T) usually lay towards the others. Its own record has more doubts.", "ωB97M-V": 7.83, "PBE0-D3(BJ)": 8.21, "r²SCAN-D4": 8.88, "B2GP-PLYP-D3(BJ)": 9.84}, {"member": "e⁻ + Fe(CO)4(NMe3) → Fe(CO)4⁺ + NMe3 + 2 e⁻ (L = NMe3, trimethylamine)", "note": "The methods disagree on the spin of Fe(CO)4⁺: the quartet is lower in ωB97M-V, by up to 0.05 eV. The relaxed Fe(CO)4⁺ is taken as the doublet in every method. ωB97M-V lies 0.31 eV outside the other functionals' range for this value, so the main value is unsure. In smaller compounds of transition metals where it did so, CCSD(T) usually lay towards the others. Its own record has more doubts.", "ωB97M-V": 7.98, "PBE0-D3(BJ)": 8.3, "r²SCAN-D4": 9.02, "B2GP-PLYP-D3(BJ)": 10.06}, {"member": "e⁻ + Fe(CO)4(NCMe) → Fe(CO)4⁺ + MeCN + 2 e⁻ (L = NCMe, acetonitrile)", "note": "The methods disagree on the spin of Fe(CO)4⁺: the quartet is lower in ωB97M-V, by up to 0.05 eV. The relaxed Fe(CO)4⁺ is taken as the doublet in every method. ωB97M-V lies 0.42 eV outside the other functionals' range for this value, so the main value is unsure. In smaller compounds of transition metals where it did so, CCSD(T) usually lay towards the others. Its own record has more doubts.", "ωB97M-V": 7.81, "PBE0-D3(BJ)": 8.23, "r²SCAN-D4": 8.9, "B2GP-PLYP-D3(BJ)": 9.96}, {"member": "e⁻ + Fe(CO)4(OH2) → Fe(CO)4⁺ + H2O + 2 e⁻ (L = OH2, aqua)", "note": "The methods disagree on the spin of Fe(CO)4⁺: the quartet is lower in ωB97M-V, by up to 0.05 eV. The relaxed Fe(CO)4⁺ is taken as the doublet in every method. The double hybrid lies 0.84 eV outside the other functionals' range for this value. Either side may be wrong, as where one determinant describes a species badly.", "ωB97M-V": 7.3, "PBE0-D3(BJ)": 7.58, "r²SCAN-D4": 8.25, "B2GP-PLYP-D3(BJ)": 9.09}, {"member": "e⁻ + Fe(CO)4(SMe2) → Fe(CO)4⁺ + Me2S + 2 e⁻ (L = SMe2, dimethyl sulfide)", "note": "The methods disagree on the spin of Fe(CO)4⁺: the quartet is lower in ωB97M-V, by up to 0.05 eV. The relaxed Fe(CO)4⁺ is taken as the doublet in every method. ωB97M-V lies 0.46 eV outside the other functionals' range for this value, so the main value is unsure. In smaller compounds of transition metals where it did so, CCSD(T) usually lay towards the others. Its own record has more doubts.", "ωB97M-V": 8.01, "PBE0-D3(BJ)": 8.48, "r²SCAN-D4": 9.17, "B2GP-PLYP-D3(BJ)": 10.39}], "agreement": {"margin": 0.05, "all methods": {"on_each_member's_sign": {"agree": 13, "disagree": 0}, "on_each_pair's_order": {"agree": 71, "disagree": 2, "too_close_to_tell": 5}}, "PBE0-D3(BJ) against ωB97M-V": {"on_each_member's_sign": {"agree": 13, "disagree": 0}, "on_each_pair's_order": {"agree": 71, "disagree": 0, "too_close_to_tell": 7}, "mean_difference": 0.444, "mean_absolute_difference_as_percent_of_the_mean_size": 5.5, "mean_absolute_difference_in_changes_between_members_as_percent_of_their_mean_size": 23.2}, "r²SCAN-D4 against ωB97M-V": {"on_each_member's_sign": {"agree": 13, "disagree": 0}, "on_each_pair's_order": {"agree": 71, "disagree": 1, "too_close_to_tell": 6}, "mean_difference": 1.14, "mean_absolute_difference_as_percent_of_the_mean_size": 14.2, "mean_absolute_difference_in_changes_between_members_as_percent_of_their_mean_size": 26.2}, "B2GP-PLYP-D3(BJ) against ωB97M-V": {"on_each_member's_sign": {"agree": 13, "disagree": 0}, "on_each_pair's_order": {"agree": 71, "disagree": 1, "too_close_to_tell": 6}, "mean_difference": 2.32, "mean_absolute_difference_as_percent_of_the_mean_size": 28.9, "mean_absolute_difference_in_changes_between_members_as_percent_of_their_mean_size": 79.1}}}, {"quantity": "the threshold at 0 K of dissociative attachment, with the electron on what remains, in eV", "methods_and_checks": ["A threshold is the least energy that an electron has to bring for the parts at rest, with no barrier or resonance calculated, and a negative one means that the step gives out energy. Single points in PySCF, in a triple-zeta basis with diffuse functions (quadruple zeta for CCSD(T)), on ωB97X-D3(BJ) structures, with a shared spin–orbit shift and, unless the value is vertical, zero-point energy. A member may never have been made. Each ion has the lowest form that any start reached. Other isomers weren't searched for, and may lie lower. Thresholds of attachment aren't checked against measurements."], "members": [{"member": "e⁻ + Fe(C2H4)(CO)4 → Fe(CO)4⁻ + C2H4 (L = C2H4, ethylene)", "note": "The double hybrid lies 1.34 eV outside the other functionals' range for this value. Either side may be wrong, as where one determinant describes a species badly. In the reference determinant of B2GP-PLYP-D3(BJ), Fe(CO)4⁻ is a mixture of spins (⟨S²⟩ is 1.73, against 0.75 for a pure doublet), which makes B2GP-PLYP-D3(BJ) less sure.", "ωB97M-V": -0.82, "PBE0-D3(BJ)": -1.04, "r²SCAN-D4": -1.2, "B2GP-PLYP-D3(BJ)": 0.52}, {"member": "e⁻ + Fe(C2Me2)(CO)4 → Fe(CO)4⁻ + MeC≡CMe (L = C2Me2, 2-butyne)", "note": "The double hybrid lies 1.32 eV outside the other functionals' range for this value. Either side may be wrong, as where one determinant describes a species badly. In the reference determinant of B2GP-PLYP-D3(BJ), Fe(CO)4⁻ is a mixture of spins (⟨S²⟩ is 1.73, against 0.75 for a pure doublet), which makes B2GP-PLYP-D3(BJ) less sure.", "ωB97M-V": -0.94, "PBE0-D3(BJ)": -1.14, "r²SCAN-D4": -1.31, "B2GP-PLYP-D3(BJ)": 0.39}, {"member": "e⁻ + Fe(CO)5 → Fe(CO)4⁻ + CO (L = CO, carbonyl)", "note": "The double hybrid lies 1.88 eV outside the other functionals' range for this value. Either side may be wrong, as where one determinant describes a species badly. In the reference determinant of CCSD(T), Fe(CO)4⁻ is a mixture of spins (⟨S²⟩ is 1.12, against 0.75 for a pure doublet), which makes CCSD(T) and B2GP-PLYP-D3(BJ) less sure.", "ωB97M-V": -0.59, "PBE0-D3(BJ)": -0.6, "r²SCAN-D4": -0.72, "B2GP-PLYP-D3(BJ)": 1.29, "CCSD(T)": -0.51}, {"member": "e⁻ + Fe(CO)4(N2) → Fe(CO)4⁻ + N2 (L = N2, dinitrogen)", "note": "The double hybrid lies 1.43 eV outside the other functionals' range for this value. Either side may be wrong, as where one determinant describes a species badly. In the reference determinant of B2GP-PLYP-D3(BJ), Fe(CO)4⁻ is a mixture of spins (⟨S²⟩ is 1.73, against 0.75 for a pure doublet), which makes B2GP-PLYP-D3(BJ) less sure.", "ωB97M-V": -1.56, "PBE0-D3(BJ)": -1.71, "r²SCAN-D4": -1.87, "B2GP-PLYP-D3(BJ)": -0.13}, {"member": "e⁻ + Fe(CO)4(CNMe) → Fe(CO)4⁻ + CNMe (L = CNMe, methyl isocyanide)", "note": "The double hybrid lies 1.86 eV outside the other functionals' range for this value. Either side may be wrong, as where one determinant describes a species badly. In the reference determinant of B2GP-PLYP-D3(BJ), Fe(CO)4⁻ is a mixture of spins (⟨S²⟩ is 1.73, against 0.75 for a pure doublet), which makes B2GP-PLYP-D3(BJ) less sure.", "ωB97M-V": -0.35, "PBE0-D3(BJ)": -0.38, "r²SCAN-D4": -0.52, "B2GP-PLYP-D3(BJ)": 1.51}, {"member": "e⁻ + Fe(CO)4(PF3) → Fe(CO)4⁻ + PF3 (L = PF3, trifluorophosphine)", "note": "The double hybrid lies 1.86 eV outside the other functionals' range for this value. Either side may be wrong, as where one determinant describes a species badly. In the reference determinant of B2GP-PLYP-D3(BJ), Fe(CO)4⁻ is a mixture of spins (⟨S²⟩ is 1.73, against 0.75 for a pure doublet), which makes B2GP-PLYP-D3(BJ) less sure.", "ωB97M-V": -0.52, "PBE0-D3(BJ)": -0.64, "r²SCAN-D4": -0.81, "B2GP-PLYP-D3(BJ)": 1.34}, {"member": "e⁻ + Fe(CO)4(PH3) → Fe(CO)4⁻ + PH3 (L = PH3, phosphine)", "note": "The double hybrid lies 1.94 eV outside the other functionals' range for this value. Either side may be wrong, as where one determinant describes a species badly. In the reference determinant of B2GP-PLYP-D3(BJ), Fe(CO)4⁻ is a mixture of spins (⟨S²⟩ is 1.73, against 0.75 for a pure doublet), which makes B2GP-PLYP-D3(BJ) less sure.", "ωB97M-V": -0.79, "PBE0-D3(BJ)": -0.87, "r²SCAN-D4": -1.05, "B2GP-PLYP-D3(BJ)": 1.15}, {"member": "e⁻ + Fe(CO)4(PMe3) → Fe(CO)4⁻ + PMe3 (L = PMe3, trimethylphosphine)", "note": "The double hybrid lies 2.14 eV outside the other functionals' range for this value. Either side may be wrong, as where one determinant describes a species badly. In the reference determinant of B2GP-PLYP-D3(BJ), Fe(CO)4⁻ is a mixture of spins (⟨S²⟩ is 1.73, against 0.75 for a pure doublet), which makes B2GP-PLYP-D3(BJ) less sure.", "ωB97M-V": -0.07, "PBE0-D3(BJ)": -0.1, "r²SCAN-D4": -0.23, "B2GP-PLYP-D3(BJ)": 2.07}, {"member": "e⁻ + Fe(CO)4(NH3) → Fe(CO)4⁻ + NH3 (L = NH3, ammine)", "note": "The double hybrid lies 1.25 eV outside the other functionals' range for this value. Either side may be wrong, as where one determinant describes a species badly. In the reference determinant of B2GP-PLYP-D3(BJ), Fe(CO)4⁻ is a mixture of spins (⟨S²⟩ is 1.73, against 0.75 for a pure doublet), which makes B2GP-PLYP-D3(BJ) less sure.", "ωB97M-V": -1.05, "PBE0-D3(BJ)": -1.27, "r²SCAN-D4": -1.45, "B2GP-PLYP-D3(BJ)": 0.2}, {"member": "e⁻ + Fe(CO)4(NMe3) → Fe(CO)4⁻ + NMe3 (L = NMe3, trimethylamine)", "note": "The double hybrid lies 1.33 eV outside the other functionals' range for this value. Either side may be wrong, as where one determinant describes a species badly. In the reference determinant of B2GP-PLYP-D3(BJ), Fe(CO)4⁻ is a mixture of spins (⟨S²⟩ is 1.73, against 0.75 for a pure doublet), which makes B2GP-PLYP-D3(BJ) less sure.", "ωB97M-V": -0.9, "PBE0-D3(BJ)": -1.18, "r²SCAN-D4": -1.3, "B2GP-PLYP-D3(BJ)": 0.43}, {"member": "e⁻ + Fe(CO)4(NCMe) → Fe(CO)4⁻ + MeCN (L = NCMe, acetonitrile)", "note": "The double hybrid lies 1.40 eV outside the other functionals' range for this value. Either side may be wrong, as where one determinant describes a species badly. In the reference determinant of B2GP-PLYP-D3(BJ), Fe(CO)4⁻ is a mixture of spins (⟨S²⟩ is 1.73, against 0.75 for a pure doublet), which makes B2GP-PLYP-D3(BJ) less sure.", "ωB97M-V": -1.07, "PBE0-D3(BJ)": -1.25, "r²SCAN-D4": -1.42, "B2GP-PLYP-D3(BJ)": 0.33}, {"member": "e⁻ + Fe(CO)4(OH2) → Fe(CO)4⁻ + H2O (L = OH2, aqua)", "note": "The double hybrid lies 1.04 eV outside the other functionals' range for this value. Either side may be wrong, as where one determinant describes a species badly. In the reference determinant of B2GP-PLYP-D3(BJ), Fe(CO)4⁻ is a mixture of spins (⟨S²⟩ is 1.73, against 0.75 for a pure doublet), which makes B2GP-PLYP-D3(BJ) less sure.", "ωB97M-V": -1.59, "PBE0-D3(BJ)": -1.9, "r²SCAN-D4": -2.08, "B2GP-PLYP-D3(BJ)": -0.54}, {"member": "e⁻ + Fe(CO)4(SMe2) → Fe(CO)4⁻ + Me2S (L = SMe2, dimethyl sulfide)", "note": "The double hybrid lies 1.62 eV outside the other functionals' range for this value. Either side may be wrong, as where one determinant describes a species badly. In the reference determinant of B2GP-PLYP-D3(BJ), Fe(CO)4⁻ is a mixture of spins (⟨S²⟩ is 1.73, against 0.75 for a pure doublet), which makes B2GP-PLYP-D3(BJ) less sure.", "ωB97M-V": -0.87, "PBE0-D3(BJ)": -1.0, "r²SCAN-D4": -1.15, "B2GP-PLYP-D3(BJ)": 0.75}], "agreement": {"margin": 0.05, "all methods": {"on_each_member's_sign": {"agree": 2, "disagree": 11}, "on_each_pair's_order": {"agree": 71, "disagree": 1, "too_close_to_tell": 6}}, "PBE0-D3(BJ) against ωB97M-V": {"on_each_member's_sign": {"agree": 13, "disagree": 0}, "on_each_pair's_order": {"agree": 71, "disagree": 0, "too_close_to_tell": 7}, "mean_difference": -0.151, "mean_absolute_difference_as_percent_of_the_mean_size": 17.6, "mean_absolute_difference_in_changes_between_members_as_percent_of_their_mean_size": 23.2}, "r²SCAN-D4 against ωB97M-V": {"on_each_member's_sign": {"agree": 13, "disagree": 0}, "on_each_pair's_order": {"agree": 71, "disagree": 1, "too_close_to_tell": 6}, "mean_difference": -0.307, "mean_absolute_difference_as_percent_of_the_mean_size": 35.9, "mean_absolute_difference_in_changes_between_members_as_percent_of_their_mean_size": 25.5}, "B2GP-PLYP-D3(BJ) against ωB97M-V": {"on_each_member's_sign": {"agree": 2, "disagree": 11}, "on_each_pair's_order": {"agree": 71, "disagree": 0, "too_close_to_tell": 7}, "mean_difference": 1.57, "mean_absolute_difference_as_percent_of_the_mean_size": 183.7, "mean_absolute_difference_in_changes_between_members_as_percent_of_their_mean_size": 78.6}}}, {"quantity": "the threshold at 0 K of dissociative attachment, with the electron on what is lost, in eV", "methods_and_checks": ["A threshold is the least energy that an electron has to bring for the parts at rest, with no barrier or resonance calculated, and a negative one means that the step gives out energy. Single points in PySCF, in a triple-zeta basis with diffuse functions (quadruple zeta for CCSD(T)), on ωB97X-D3(BJ) structures, with a shared spin–orbit shift and, unless the value is vertical, zero-point energy. A member may never have been made. Each ion has the lowest form that any start reached. Other isomers weren't searched for, and may lie lower. Thresholds of attachment aren't checked against measurements."], "members": [{"member": "e⁻ + Fe(CO)4(CNMe) → Fe(CO)4 + CNMe⁻ (as loosely held pieces) (L = CNMe, methyl isocyanide)", "note": "CNMe⁻ has 1 stretched or broken N–C bond (3.40 Å). Without the long bond, its pieces are CN (Hirshfeld charge -0.92) and CH3 (Hirshfeld charge -0.08). So this value isn't comparable with an intact ion's. The methods disagree on the spin of Fe(CO)4: the singlet is lower in B2GP-PLYP-D3(BJ), by up to 1.11 eV. The relaxed Fe(CO)4 is taken as the triplet in every method. ωB97M-V lies 0.31 eV outside the other functionals' range for this value, so the main value is unsure. In smaller compounds of transition metals where it did so, CCSD(T) usually lay towards the others. Its own record has more doubts.", "ωB97M-V": 1.8, "PBE0-D3(BJ)": 2.12, "r²SCAN-D4": 2.16, "B2GP-PLYP-D3(BJ)": 3.76}, {"member": "e⁻ + Fe(CO)4(PF3) → Fe(CO)4 + PF3⁻ (L = PF3, trifluorophosphine)", "note": "The methods disagree on the spin of Fe(CO)4: the singlet is lower in B2GP-PLYP-D3(BJ), by up to 1.11 eV. The relaxed Fe(CO)4 is taken as the triplet in every method. The double hybrid lies 1.82 eV outside the other functionals' range for this value. Either side may be wrong, as where one determinant describes a species badly. Its own record has more doubts.", "ωB97M-V": 1.77, "PBE0-D3(BJ)": 1.75, "r²SCAN-D4": 1.94, "B2GP-PLYP-D3(BJ)": 3.76}], "agreement": {"margin": 0.05, "all methods": {"on_each_member's_sign": {"agree": 2, "disagree": 0}, "on_each_pair's_order": {"agree": 0, "disagree": 0, "too_close_to_tell": 1}}, "PBE0-D3(BJ) against ωB97M-V": {"on_each_member's_sign": {"agree": 2, "disagree": 0}, "on_each_pair's_order": {"agree": 0, "disagree": 0, "too_close_to_tell": 1}, "mean_difference": 0.15, "mean_absolute_difference_as_percent_of_the_mean_size": 9.5, "mean_absolute_difference_in_changes_between_members_as_percent_of_their_mean_size": null}, "r²SCAN-D4 against ωB97M-V": {"on_each_member's_sign": {"agree": 2, "disagree": 0}, "on_each_pair's_order": {"agree": 0, "disagree": 0, "too_close_to_tell": 1}, "mean_difference": 0.265, "mean_absolute_difference_as_percent_of_the_mean_size": 14.8, "mean_absolute_difference_in_changes_between_members_as_percent_of_their_mean_size": null}, "B2GP-PLYP-D3(BJ) against ωB97M-V": {"on_each_member's_sign": {"agree": 2, "disagree": 0}, "on_each_pair's_order": {"agree": 0, "disagree": 0, "too_close_to_tell": 1}, "mean_difference": 1.97, "mean_absolute_difference_as_percent_of_the_mean_size": 110.6, "mean_absolute_difference_in_changes_between_members_as_percent_of_their_mean_size": null}}}]}